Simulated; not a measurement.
{"formula": "Ca3PuTi4O12", "space_group": "Pm", "property": "relaxed structure and formation energy", "method": {"name": "r²SCAN+U (U = 1.4 eV on Ti)", "program": "dft", "known_error": "On oxides and halides with a U in our tests, it missed measured formation enthalpies by 0.03 eV per atom and volumes by 1% on average."}, "notes": ["A learned potential took the relaxation's first steps, and DFT finished it. No distortion of lower symmetry was looked for, except any that an order of spins or orbitals brings, so the crystal may be unstable against one.", "The values with spin–orbit coupling rest on a further run, with no atom moved and the spins started along c. All the others leave it out. With Pa to Cm we haven't tested the coupling's effect on the formation energy against measurement, and it can differ much between functionals and between programs.", "The hull is built from a list of measured and predicted phases of these elements, in the same method. Most of those were relaxed by a learned potential and then loosely by DFT, which in a few left the potential's cell as it was.", "The energies of the metals with a U, and of O₂, F₂ and Cl₂, each have a shift that is fitted to measured formation enthalpies.", "The density takes Pu's mass number as 244.", "The states at the Fermi level are averaged over about 0.1 eV.", "A label such as Ca1 counts that element's sites, in the structure's order.", "Our list of phases has no other structure of this formula, so none was compared.", "A partly filled 5f shell has several states in r²SCAN, and a calculation can end in one that is up to 0.1 eV per atom above the lowest, with another gap and another ranking of the magnetic orders.", "The moments on plutonium are the spins alone, without the orbital moment, which opposes the spin and is usually as large or larger. The real moments on plutonium, and their order, may be quite different, or they may vanish. With five 5f electrons plutonium's real moment is about 1 μB at most, and with six it is zero, so a larger spin here doesn't mean a larger real moment.", "Plutonium has no stable isotope, so this crystal is radioactive.", "r²SCAN+U can choose the wrong magnetic order, or give one to a crystal that really has none."], "caution": "Some of these results are doubtful; see the notes after them.", "values": {"formation_energy_eV_per_atom": -3.445, "energy_above_hull_meV_per_atom": 0, "band_gap_eV": 0.0, "states_at_fermi_level_per_eV_per_atom": 0.18, "unenhanced_sommerfeld_coefficient_mJ_per_K2_per_mol_of_atoms": 0.43, "density_g_per_cm3": 5.45, "volume_Å3_per_atom": 11.39, "magnetic_order": "ferromagnetic", "kind_of_order_is_decided_in_this_method": true, "net_moment_μB_per_formula_unit": 6.0, "formation_energy_with_spin_orbit_eV_per_atom": -3.441, "band_gap_with_spin_orbit_eV": 0.0, "states_at_fermi_level_with_spin_orbit_per_eV_per_atom": 0.18, "dimensions_of_bonding": 3, "is_polar": true, "nearest_neighbours_Å": {"Ti–O": 1.95, "Ca–O": 2.34, "Pu–O": 2.36}, "neighbours": {"Ca1": "10 O (8 at 2.36 to 2.63 and 2 at 3.10 Å) [2 more O at 3.34 Å]", "Ca2 and Ca3": "8 O at 2.34 to 2.72 Å [2 more O at 3.08 to 3.15 Å]", "Pu": "10 O (8 at 2.36 to 2.60 and 2 at 3.04 to 3.09 Å) [2 more O at 3.32 Å]", "Ti1 and Ti2": "6 O at 1.95 to 2.00 Å [TiO₆ octahedron]", "O1": "2 Ti at 1.95 Å (154° apart) and 2 Ca at 2.36 and 2.41 Å", "O2": "2 Ti at 1.95 Å (154° apart) and 4 Ca (1 at 2.34, 1 at 2.45 and 2 at 3.10 Å)", "O3": "2 Ti at 1.99 Å (156° apart), 1 Ca at 2.35 Å and 2 Pu at 2.51 and 3.04 Å", "O4": "2 Ti at 1.99 Å (156° apart), 1 Pu at 2.36 Å and 1 Ca at 2.40 Å", "O5 and O7": "2 Ti at 1.98 to 1.99 Å (152 to 155° apart), 2 Ca (1 at 2.36 to 2.39 and 1 at 2.68 to 2.72 Å) and 1 Pu at 2.60 Å", "O6": "2 Ti at 1.96 and 1.97 Å (153° apart) and 3 Ca (1 at 2.36, 1 at 2.63 and 1 at 2.69 Å)", "O8": "2 Ti at 1.98 and 2.00 Å (153° apart), 1 Pu at 2.37 Å and 2 Ca at 2.62 and 2.65 Å"}, "shortest_distances_of_other_pairs_Å": {"Ca–Ti": 3.14, "Pu–Ti": 3.19, "Ca–Pu": 3.77, "Ti–Ti": 3.79, "Ca–Ca": 3.8}, "lowest_mixture_of_other_formulas": [{"formula": "CaTiO3", "space_group": "Pnma", "share_of_atoms": 0.5, "formation_energy_eV_per_atom": -3.455, "structure_is_from": "the Materials Project"}, {"formula": "CaPuTi2O6", "space_group": "Pc", "share_of_atoms": 0.5, "formation_energy_eV_per_atom": -3.427, "structure_is_by_analogy": true}], "energy_above_that_mixture_meV_per_atom": -5}, "structure": {"cell": {"a": 5.405, "b": 7.692, "c": 5.482, "beta": 90.41}, "sites": [["Ca", "1a", 0, 0, 0], ["Ca", "1a", 0.4881, 0, 0.5032], ["Ca", "1b", 0.5038, 0.5, 0.5871], ["Pu", "1b", 0.9898, 0.5, 0.0842], ["Ti", "2c", 0.4936, 0.2464, 0.0441], ["Ti", "2c", 0.9962, 0.2473, 0.5448], ["O", "1a", 0.5699, 0, 0.0719], ["O", "1a", 0.9176, 0, 0.5592], ["O", "1b", 0.0717, 0.5, 0.5362], ["O", "1b", 0.4212, 0.5, 0.0175], ["O", "2c", 0.1962, 0.217, 0.2474], ["O", "2c", 0.289, 0.2078, 0.7508], ["O", "2c", 0.7036, 0.2955, 0.3343], ["O", "2c", 0.7917, 0.2862, 0.8389]], "relaxed_in": "r²SCAN+U (U = 1.4 eV on Ti)", "before_relaxation": {"source": "a guess, made by putting other elements into another crystal's structure, and relaxing or resizing it with learned potentials", "space_group": "Pm", "cell": {"a": 5.388, "b": 7.674, "c": 5.505, "beta": 90.29}, "sites": [["Ca", "1a", 0, 0, 0], ["Ca", "1a", 0.4835, 0, 0.5036], ["Ca", "1b", 0.4995, 0.5, 0.5912], ["Pu", "1b", 0.9836, 0.5, 0.0917], ["Ti", "2c", 0.4898, 0.2465, 0.0461], ["Ti", "2c", 0.9923, 0.2477, 0.5468], ["O", "1a", 0.568, 0, 0.0727], ["O", "1a", 0.9129, 0, 0.5634], ["O", "1b", 0.0686, 0.5, 0.5352], ["O", "1b", 0.4124, 0.5, 0.021], ["O", "2c", 0.1931, 0.2168, 0.2499], ["O", "2c", 0.2855, 0.2073, 0.7538], ["O", "2c", 0.7001, 0.2964, 0.3352], ["O", "2c", 0.7881, 0.2899, 0.8421]]}}, "notes_on_the_results": {"notes": ["Through its 10 O, Ca1 shares faces with 1 Ca and 4 Ti, edges with 2 Ca, 2 Pu and 4 Ti, and corners with 9 Ca. Through its 8 O, Ca2 shares faces with 1 Ca and 2 Ti, edges with 4 Ca and 4 Ti, and corners with 1 Ca, 4 Pu and 2 Ti. Through its 8 O, Ca3 shares faces with 1 Pu and 2 Ti, edges with 2 Ca, 2 Pu and 4 Ti, and corners with 4 Ca, 1 Pu and 2 Ti. Through its 10 O, Pu shares faces with 1 Ca and 4 Ti, edges with 4 Ca and 4 Ti, and corners with 5 Ca and 4 Pu. Through its 6 O, Ti1 shares faces with 3 Ca and 1 Pu, edges with 1 Ca and 1 Pu, and corners with 2 Ca and 6 Ti (Ti–O–Ti 152 to 156°). Through its 6 O, Ti2 shares faces with 1 Ca and 1 Pu, edges with 5 Ca and 1 Pu, and corners with 6 Ti (Ti–O–Ti 152 to 156°).", "The formation energy is relative to fcc Ca, distorted δ-Pu (not its usual form, antiferromagnetic in r²SCAN, unlike the real metal), Ti's fitted energy and O₂'s fitted energy.", "The relaxed crystal is itself among the listed phases, one built by analogy with a form of Ca₃YTi₄O₁₂.", "Occupations of the d shells' natural orbitals, out of 1 for each spin, with U = 1.4 eV on Ti: Ti1, majority 0.35, 0.28, 0.27, 0.22, 0.18 and minority 0.27, 0.26, 0.15, 0.14 × 2; Ti2, majority 0.30, 0.28 × 2, 0.22, 0.18 and minority 0.27 × 2, 0.16, 0.15, 0.14.", "The electrons with a U may settle in several states, and this is the lowest that a search found in this cell.", "Its Fermi level lies about 0.8 eV above a gap of about 0.4 eV, with 3 electrons between them for every 20 atoms. r²SCAN puts the filled 5f levels of plutonium too high and the empty ones too low, which can close a gap, and then makes its magnetic order unreliable.", "The crystal comes out as a metal with its U, which suits insulators: a U favours moments, and an order of charges or orbitals that would open a gap can be missed."]}, "run_times": {"relaxation_and_ground_state": ["The learned potential PET-OMat, first guess at the structure, which DFT may not use (20 atoms): 10 s on 4 vCPUs (AMD EPYC).", "r²SCAN+U single point, 4 runs (20 atoms, spin-polarised): from 48 s (24 k-points, light settings) to 2.0 min (36 k-points) on 4 vCPUs (Intel Xeon), summing to 5.5 min.", "r²SCAN+U single point, 42 runs (spin-polarised): from 57 s (20 atoms, 108 k-points, light settings) to 21 min (40 atoms, 240 k-points) on 16 vCPUs (Intel Xeon), summing to 2.2 h.", "r²SCAN+U search for the lowest filling of the orbitals, 2 runs (20 atoms, 12 k-points, spin-polarised, light settings): 36 to 64 s each on 4 vCPUs (Intel Xeon).", "r²SCAN+U relaxation, 5 runs (spin-polarised): from 8.0 min (20 atoms, 180 k-points, 6 steps) to 26 min (40 atoms, 105 k-points, 7 steps) on 16 vCPUs (Intel Xeon), summing to 76 min.", "r²SCAN+U single point with band energies, 2 runs (20 atoms, 480 k-points, spin-polarised): 7.2 min (bands at 260 k-points) and 7.9 min (bands at 5 k-points) on 16 vCPUs (Intel Xeon).", "r²SCAN+U single point with density of states (20 atoms, 108 k-points, 864-point k-mesh for the density of states, spin-polarised): 4.4 min on 16 vCPUs (Intel Xeon).", "r²SCAN+U+SOC single point with density of states (20 atoms, 108 k-points, 864-point k-mesh for the density of states): 23 min on 16 vCPUs (Intel Xeon).", "Together these used 67 vCPU-hours."]}}